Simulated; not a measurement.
{"formula": "Mg2Hf3Zr2", "space_group": "Cmmm", "property": "optical response and colour of a metal", "method": {"name": "r²SCAN", "program": "dft", "known_error": "In our tests on 21 metals, its reflectance near 633 nm missed the measured one by 4 percentage points in the median, but by 19 to 28 in copper, TiN and AuAl₂, and in an earlier test by 38 in VN."}, "notes": ["The spectrum is that of independent particles, without local fields or spin–orbit coupling. The free electrons' damping isn't calculated, but taken as 0.1 eV. The transitions between bands are smeared by 0.1 eV, and their lifetimes, which would smooth peaks and dips, are left out.", "A reflectance is a flat surface's at normal incidence, and the colour is that of its mirror reflection in daylight. They and ε are means over polarisations. The film is free-standing and has that mean ε, and the sunlight is AM1.5G. The sphere is far smaller than the wavelength, and a value for a range is a mean over photon energy.", "The lowest plasmon is taken as the first energy at which ε₁ rises through zero with an ε₂ under 2, or under 5 if that zero is sharp. The strongest peak of energy loss can lie far higher. Over 8 eV ε₁ often grazes zero, so the plasmon can be many eV wide, and another zero could have counted. Its energy hasn't been tested against measurement."], "structure": {"cell": {"a": 3.14, "b": 33.334, "c": 3.118}, "sites": [["Mg", "4i", 0, 0.2087, 0], ["Hf", "2c", 0.5, 0, 0.5], ["Hf", "4i", 0, 0.0679, 0], ["Zr", "4j", 0, 0.3654, 0.5]], "relaxed_in": "r²SCAN", "starting_structure": "a calculated one from the Alexandria database"}, "values": {"unscreened_plasma_energy_of_free_electrons_eV": 3.55, "least_unscreened_plasma_energy_over_polarisations_eV": 2.67, "polarisation_of_plasmon_and_onset": "along a", "lowest_plasmon_eV": 14.48, "interband_onset_eV": null, "reflectance_percent": {"450 nm": 57, "550 nm": 61, "633 nm": 64, "650 nm": 64}, "permittivity_at_633_nm": {"ε1": -8.9, "ε2": 22}, "interband_ε2": {"0.5 eV": 86, "0.75 eV": 57, "1 eV": 50, "1.25 eV": 44, "1.5 eV": 33, "2 eV": 21, "3 eV": 12, "5 eV": 7.0}, "plasmonic_quality_−ε1/ε2_at_633_nm": 0.4, "colour_CIELAB": {"L*": 83, "a*": 1, "b*": 4, "C*": 4}, "sunlight_absorbed_by_an_opaque_piece_percent": 35, "daylight_through_a_10_nm_film_percent": 23, "width_of_hyperbolic_range_eV": 0.0, "absorption_of_a_small_sphere_in_water_um2_per_um3": {"400 to 700 nm": 17, "700 to 1350 nm": 3.9}, "mean_interband_ε2_from_800_to_2500_nm": 51}, "ground_state": {"method": "r²SCAN", "program": "dft", "energy_above_hull_meV_per_atom": 75, "magnetic_order": "none"}, "notes_on_the_results": {"notes": ["The free electrons' plasma energy is 3.55 eV (3.9 along a, 2.7 along b and 3.9 along c). The plasmon is given for light polarised along a, where the crystal conducts best. With the transitions between bands, the lowest plasmon lies at 14.48 eV, where that polarisation's ε₁ rises through zero and ε₂, with the free electrons' part, is 0.58.", "For light polarised along a, the ε₂ of the transitions between bands is already over 1 at 0.3 eV, the lowest energy that is looked at, so no onset is given. A clear window, in which it stays under 1 just above the plasmon, is looked for only where the plasmon lies under 5 eV.", "At 633 nm, depending on the polarisation, it reflects 61% along a, 66% along b and 65% along c, a contrast of 5 points.", "The absorption of a small sphere of it in water has no strong, clear peak between 0.5 and 5 eV, but rises to 77 μm² per μm³ by 5 eV. The sphere's plasmon needs ε₁ near −3.5 and a small ε₂.", "From 0.3 eV, the lowest energy that is looked at, to 0.59 eV, ε₁ is negative for one polarisation and positive for another, and that is the widest of several such stretches. But to count as hyperbolic it has to be larger in size than ε₂ in both, and no such range is 0.05 eV wide. Within that stretch it comes nearest at 0.40 eV, where ε is −42 + 100i along a, 29 + 118i along b and −41 + 107i along c."]}, "run_times": {"this_property": ["r²SCAN single point with independent-particle optics (7 atoms, 360 k-points, 180-point k-mesh for the optics, 135 bands, k·p interpolation between the k-points): 62 s on 4 vCPUs (AMD EPYC)."]}}